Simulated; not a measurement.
{"formula": "CaRhIn5", "space_group": "P4/mmm", "property": "relaxed structure and formation energy", "method": {"name": "r²SCAN", "program": "dft", "known_error": "On alloys and other crystals with few anions or none in our tests, it missed measured formation enthalpies by 0.05 eV per atom and volumes by 1.5% on average. Its competing phases and elements may have used any of our builds. Put on one zero, their energies agreed within 0.13 meV per atom in nine of ten, but about one magnetic run in fifty ended in another state."}, "notes": ["A learned potential took the relaxation's first steps, and DFT finished it. No distortion of lower symmetry was looked for, except any that an order of spins or orbitals brings, so the crystal may be unstable against one.", "The hull is built from a list of measured and predicted phases of these elements, in the same method. Most of those were relaxed by a learned potential and then loosely by DFT, which in a few left the potential's cell as it was.", "In our tests the cohesive energies of 22 transition metals missed by 0.4 eV per atom on average, and a compound carries its elements' errors in proportion.", "The states at the Fermi level are averaged over about 0.1 eV.", "A label such as In1 counts that element's sites, in the structure's order.", "The formation energy is relative to fcc Ca, fcc Rh and tetragonal In.", "Our list of phases has no other structure of this formula, so none was compared."], "values": {"formation_energy_eV_per_atom": -0.469, "energy_above_hull_meV_per_atom": 10, "cohesive_energy_eV_per_atom": 3.26, "band_gap_eV": 0.0, "states_at_fermi_level_per_eV_per_atom": 0.33, "unenhanced_sommerfeld_coefficient_mJ_per_K2_per_mol_of_atoms": 0.78, "density_g_per_cm3": 7.32, "volume_Å3_per_atom": 23.23, "magnetic_order": "none", "dimensions_of_bonding": 3, "is_polar": false, "nearest_neighbours_Å": {"Rh–In": 2.76, "In–In": 2.97, "Ca–In": 3.25}, "neighbours": {"Ca": "12 In (8 at 3.25 and 4 at 3.29 Å)", "Rh": "8 In at 2.76 Å [cube]", "In1": "8 In at 3.25 Å and 4 Ca at 3.29 Å [cuboctahedron]", "In2": "2 Rh at 2.76 Å, 7 In (1 at 2.97, 2 at 3.25 and 4 at 3.29 Å) and 2 Ca at 3.25 Å"}, "shortest_distances_of_other_pairs_Å": {"Ca–Rh": 3.76}, "lowest_mixture_of_other_formulas": [{"formula": "RhIn3", "space_group": "P4_2/mnm", "share_of_atoms": 0.571, "formation_energy_eV_per_atom": -0.392, "structure_is_from": "the Materials Project"}, {"formula": "CaIn2", "space_group": "P6_3/mmc", "share_of_atoms": 0.429, "formation_energy_eV_per_atom": -0.594, "structure_is_from": "the Materials Project"}], "energy_above_that_mixture_meV_per_atom": 10}, "structure": {"cell": {"a": 4.648, "c": 7.527}, "sites": [["Ca", "1a", 0, 0, 0], ["Rh", "1b", 0, 0, 0.5], ["In", "1c", 0.5, 0.5, 0], ["In", "4i", 0, 0.5, 0.3025]], "relaxed_in": "r²SCAN", "before_relaxation": {"source": "a calculated one from the Open Quantum Materials Database", "space_group": "P4/mmm", "cell": {"a": 4.675, "c": 7.591}, "sites": [["Ca", "1a", 0, 0, 0], ["Rh", "1b", 0, 0, 0.5], ["In", "1c", 0.5, 0.5, 0], ["In", "4i", 0, 0.5, 0.3022]]}}, "notes_on_the_results": {"notes": ["The relaxed crystal is itself among the listed phases, one from OQMD.", "No lower state came from starting with parallel or opposed spins."]}, "run_times": {"relaxation_and_ground_state": ["The learned potential PET-MAD, first guess at the structure, which DFT may not use (7 atoms): 18 s on 4 vCPUs (AMD EPYC).", "r²SCAN single point, 10 runs: from 6 s (7 atoms, 576 k-points) to 19 s (14 atoms, 96 k-points, spin-polarised, light settings) on 4 vCPUs (AMD EPYC), summing to 1.9 min.", "r²SCAN relaxation (7 atoms, 256 k-points, 5 steps): 17 s on 4 vCPUs (AMD EPYC).", "r²SCAN relaxation (7 atoms, 576 k-points, 4 steps): 10 s on 16 vCPUs (AMD EPYC).", "r²SCAN single point with band energies (7 atoms, 294 k-points, bands at 138 k-points): 14 s on 4 vCPUs (AMD EPYC).", "Together these used 14 vCPU-minutes."]}}